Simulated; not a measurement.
{"material": "amorphous Si₇₀Sr₂₄Al₆ oxynitride with 68% N", "nominal_atomic_percent": {"Al": 2.62, "N": 38.32, "O": 18.03, "Si": 30.55, "Sr": 10.48}, "how_its_cells_were_made": "The learned potential PET-MAD-S 1.6 cooled 6 melts of about 101 atoms (starting temperature 3800 to 4000 K) at 83 to 89 K/ps, with its pressure corrected to DFT's, to 45% of their starting temperature, and then to 300 K in a few ps. VASP, in r²SCAN+rVV10 without spin, then relaxed each glass's atoms and volume at 0 K. Springs kept the hot anions from pairing. So fast a quench leaves more disorder than a real glass has, and the composition may really crystallise or unmix.", "cell": "Number 2 of 6. One cell's values scatter about the glass's.", "atoms_in_the_cell": {"Al": 3, "N": 39, "O": 19, "Si": 31, "Sr": 11}, "structure": {"method": "A learned potential's quench, last relaxed in r²SCAN+rVV10 by our DFT code.", "cubic_cell_side_angstrom": 11.173, "positions_angstrom": {"Al": [[3.38, 0.22, 2.35], [2.78, 6.53, 6.99], [6.59, 10.97, 3.22]], "N": [[0.92, 2.03, 0.97], [4.66, 3.08, 3.97], [2.4, 4.55, 1.08], [7.78, 7.83, 5.81], [5.18, 10.9, 1.91], [5.74, 0.61, 4.81], [10.85, 11.13, 10.97], [9.33, 3.97, 8.72], [1.79, 3.43, 3.31], [8.25, 0.68, 3.16], [3.66, 10.03, 6.63], [9.98, 6.71, 7.79], [7.74, 4.49, 11.12], [5.72, 2.96, 6.52], [2.98, 3.63, 6.07], [1.66, 7.94, 7.69], [0.88, 10.21, 6.09], [8.96, 4.7, 6.03], [1.17, 5.54, 6.65], [8.89, 3.46, 2.22], [3.75, 2.03, 1.67], [10.85, 10.9, 2.64], [7.52, 6.27, 7.81], [5.02, 1.08, 10.47], [8.71, 2.16, 10.89], [3.21, 5.4, 3.84], [2.96, 11.12, 4.07], [3.42, 7.42, 5.48], [7.37, 2.91, 4.44], [6.36, 2.3, 1.56], [5.5, 5.59, 5.61], [5.14, 4.73, 1.78], [9.65, 9.54, 4.6], [4.04, 5.32, 7.87], [8.45, 2.07, 6.95], [7.71, 9.41, 3.09], [6.64, 3.0, 9.05], [0.25, 2.73, 7.02], [4.35, 4.09, 10.39]], "O": [[10.13, 1.3, 8.9], [0.87, 6.27, 2.6], [7.7, 8.9, 8.35], [8.92, 6.93, 3.51], [5.16, 9.41, 4.79], [9.79, 2.54, 4.57], [5.41, 7.1, 3.47], [6.49, 8.79, 10.56], [2.02, 10.38, 8.73], [9.77, 9.17, 7.23], [4.15, 6.67, 0.18], [3.95, 2.59, 8.56], [2.01, 10.74, 1.39], [1.84, 3.98, 8.75], [9.18, 8.24, 10.46], [11.15, 7.68, 5.58], [8.29, 10.77, 10.06], [6.32, 0.58, 7.77], [5.47, 7.93, 7.1]], "Si": [[4.02, 5.12, 0.61], [3.45, 4.14, 8.95], [9.94, 2.54, 7.84], [6.54, 6.75, 6.49], [5.27, 1.1, 0.92], [1.44, 3.92, 7.06], [5.84, 2.31, 4.93], [10.7, 9.28, 5.89], [2.2, 2.86, 1.65], [6.77, 2.1, 7.6], [2.01, 9.69, 7.26], [4.66, 4.32, 6.57], [8.62, 2.29, 3.38], [4.27, 10.85, 5.05], [7.97, 9.15, 9.99], [7.83, 3.09, 0.96], [8.96, 5.3, 7.59], [0.35, 6.96, 7.05], [5.02, 3.17, 2.28], [8.1, 3.46, 9.84], [4.39, 6.43, 4.47], [8.59, 3.15, 5.62], [4.43, 8.63, 6.03], [9.27, 10.5, 3.17], [0.48, 0.34, 1.24], [9.48, 0.69, 10.34], [8.64, 7.84, 7.45], [3.13, 3.76, 4.38], [5.11, 2.59, 9.78], [8.42, 8.28, 4.21], [2.02, 5.18, 2.66]], "Sr": [[0.19, 8.92, 9.87], [10.61, 5.43, 4.37], [1.35, 9.04, 3.5], [5.57, 8.42, 1.55], [6.19, 6.19, 9.95], [10.6, 4.17, 0.47], [1.49, 1.37, 9.5], [7.7, 10.58, 6.31], [0.79, 1.26, 4.81], [4.99, 10.26, 9.02], [7.12, 5.32, 3.32]]}}, "density": {"method": "The volume that VASP's r²SCAN+rVV10 gave after the learned potential's quench.", "known_error": "It was 4% from the measured density (root mean square) in 45 oxide glasses and dense films.", "g_per_cm3": 3.29}, "thermal_conductivity": {"method": "Calculated by the harmonic theory of Allen and Feldman, in r²SCAN+rVV10 without spin, by our plane-wave PAW DFT code. That relaxed the cell's atoms again at its volume, to 0.003 eV/Å, and found its force constants by perturbation theory, at 500 eV and Γ. They were interpolated to 4×4×4 wavevectors, with the long-ranged forces of the Born charges. A mode's diffusivity sums its couplings to the others by the heat flux, and we gave that sum's delta function a Gaussian's standard deviation of 1.5 meV, which is four spacings of the lower half of the modes. The modes have Bose–Einstein statistics, and the structure is frozen at every temperature. Anharmonicity, the long free paths of sound waves, any electrons' heat and a film's interfaces are left out.", "known_error": "It usually reads low, and it failed its check on films. For about 55 bulk oxide glasses at room temperature, it gave a median 0.8 of the measured value, and 0.65 to 1.1 for eight in ten. About a quarter of those were measured as diffusivities, which we multiplied by our own heat capacities. For 19 oxide and nitride films the median was 0.8 too, but that range was 0.5 to 1.6, and it predicted the changes between one laboratory's films no better than assuming none. In–Zn and In–Ga–Zn oxides read 0.45 to 0.75, and no oxide of Hf or Zr could be checked. Other temperatures are nearly unchecked, and the cold values can be much lower still, as Si₃N₄'s was at 100 K.", "at_300_k_w_per_m_k": 0.76, "along_x_y_and_z_at_300_k_w_per_m_k": [0.791, 0.689, 0.799], "by_temperature_w_per_m_k": {"100 K": 0.323, "150 K": 0.479, "200 K": 0.6, "250 K": 0.691, "300 K": 0.76, "400 K": 0.854, "500 K": 0.912, "600 K": 0.949}}, "dielectric_response": {"method": "Perturbation theory in r²SCAN+rVV10 by our DFT code, on a shifted 2×2×2 mesh, with the ions' part from the harmonic modes at Γ. One soft mode can dominate that part in a cell.", "known_error": "These weren't themselves checked against measurements. In 356 oxide cells both constants were a median 2% above those of a method in VASP, whose static constant erred by about 25% against measured oxides. That one was 1.6 to 1.8 times too high for five of nine films with much La or Zr, and only 0.4 to 0.6 of the four highest measured constants, those of Nb₂O₅, SrTa₂O₆, LaLuO₃ and a bismuth borate.", "electronic_dielectric_constant": 3.42, "static_dielectric_constant": 10.4, "mean_born_charges_e": {"Al": 2.47, "N": -2.3, "O": -1.95, "Si": 2.96, "Sr": 2.5}}, "run_times": ["r²SCAN+rVV10 relaxation, perturbation theory with a field and Allen–Feldman sums in our DFT code (103 atoms): 438 s on 16 vCPUs (AMD EPYC)."]}